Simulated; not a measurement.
{"formula": "Ca2Pd7In12", "space_group": "P-6", "property": "Bader charges", "method": {"name": "r²SCAN, with Bader's analysis of the density", "program": "our DFT code", "known_error": "In our tests on over 100 crystals, our DFT code's and VASP's mean charges of an element differed by 0.01 e in the median, and by about 0.3 e at most, in perchlorates, where our DFT code's match a calculation with all the electrons."}, "notes": ["Sites are numbered by element in the order of the structure's list, and are given only where an element's atoms differ by 0.05 e or more.", "A Bader charge is not an oxidation state: in a salt it's usually smaller, and in an alloy it also counts how the atoms share the space.", "Our own script averages the atoms' charges, and gives any maximum of the density on a bond between two like atoms of a non-metal or metalloid to those atoms.", "Electrons between the atoms, as in an electride, count as an atom's unless the density has a maximum there."], "structure": {"cell": {"a": 10.794, "c": 4.408}, "sites": [["Ca", "1a", 0, 0, 0], ["Ca", "1d", "1/3", "2/3", 0.5], ["Pd", "1e", "2/3", "1/3", 0], ["Pd", "3j", 0.0276, 0.4563, 0], ["Pd", "3k", 0.2433, 0.2302, 0.5], ["In", "3j", 0.148, 0.747, 0], ["In", "3j", 0.3715, 0.194, 0], ["In", "3k", 0.0257, 0.2809, 0.5], ["In", "3k", 0.541, 0.417, 0.5]], "relaxed_in": "r²SCAN", "starting_structure": "a calculated one from the Alexandria database"}, "values": {"mean_charges_e": {"Ca": 1.45, "Pd": -0.91, "In": 0.29}, "charges_of_unlike_sites_e": {"Pd1": -0.78, "Pd2": -0.87, "Pd3": -0.99, "In1": 0.15, "In2": 0.35, "In3": 0.21, "In4": 0.44}, "mean_basin_volumes_Å3": {"Ca": 15.7, "Pd": 22.9, "In": 21.1}}, "ground_state": {"method": "r²SCAN", "program": "our DFT code", "energy_above_hull_meV_per_atom": 63, "magnetic_order": "none"}, "run_times": {"this_property": ["Our DFT code, r²SCAN single point with Bader charges (21 atoms, 275 k-points): 51 s on 16 vCPUs (Intel Xeon)."]}}